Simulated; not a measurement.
{"formula": "FeCu6Zn3", "space_group": "P2_1/m", "property": "orbital make-up of the electronic states", "method": {"name": "r²SCAN, with Löwdin's projections of the states", "program": "our DFT code", "known_error": "In our tests on 61 crystals, our DFT code and VASP agreed within 0.05 eV on a centre and 1 point on a share nine times in ten, but another choice of orbitals often changes a share by 10 to 60% of itself, and typically moves a centre by 0.1 eV, or by 0.3 for an early metal's d and 0.7 for a metal's p."}, "notes": ["Our DFT code projects the states on free atoms' orbitals, made orthogonal by Löwdin's method, and our own script averages over energy, so counts and shares are approximate.", "A shell's centre is the mean energy of the middle 80% of its filled states, over all its element's atoms, and its marks are the means around their 10% and 90% points. Its count includes its share of the bonds, so a formally empty shell has one too.", "In our tests against measurement (in arXiv:1505.05245 and arXiv:2007.11150), r²SCAN put the d states of Zn and Cd 1.6 to 3.2 eV too high.", "Energies are from the Fermi level, and states are counted down to −12 eV, or −17 for Zn 3d. A shell may have gaps between its marks, so its centre is a mean and needn't be a level. Weight in a distant band can pull a mark far out, and the centre too.", "Densities of states are of both spins, and are converged to about 5%, except beside narrow peaks and in dips. Those at the Fermi level are averaged over about 0.1 eV, so beside a steep edge they take in its tail.", "The remaining notes are on the crystal's structure and ground state.", "r²SCAN puts the magnetic metals Cr, Fe and Co too low in energy beside many of their compounds, so one that has been made can seem unstable, most of all where that element is among its competing phases.", "r²SCAN can give a metal moments that are too large, or that the real one lacks, and can choose the wrong order."], "caution": "Some of these results are doubtful; see the notes after them.", "values": {"filled_shells": {"Fe 3d": {"electrons_per_atom": 6.8, "centre_eV": -2.71, "lower_mark_eV": -4.7, "upper_mark_eV": -0.6}, "Cu 3d": {"electrons_per_atom": 9.8, "centre_eV": -3.24, "lower_mark_eV": -4.5, "upper_mark_eV": -2.2}, "Zn 3d": {"electrons_per_atom": 10.0, "centre_eV": -7.71, "lower_mark_eV": -8.1, "upper_mark_eV": -7.0}}, "states_at_the_fermi_level_per_eV_per_atom": 0.34, "mean_states_per_eV_per_atom_in_ranges_from_the_fermi_level": {"−1.5 to 0 eV": 0.42, "−0.3 to 0 eV": 0.36, "0 to 0.3 eV": 0.32, "0 to 1.5 eV": 0.33}, "shares_at_the_fermi_level_percent": {"Fe 3d": 28, "Cu 3d": 15, "Zn 3d": 1, "the rest": 56}, "states_at_the_fermi_level_per_eV_per_atom_of_its_element": {"Fe 3d": 0.95, "Cu 3d": 0.085, "Zn 3d": 0.009}}, "structure": {"cell": {"a": 6.84, "b": 4.196, "c": 8.889, "beta": 108.35}, "sites": [["Fe", "2e", 0.0957, 0.25, 0.0618], ["Cu", "2e", 0.099, 0.25, 0.5648], ["Cu", "2e", 0.3025, 0.25, 0.3658], ["Cu", "2e", 0.4977, 0.25, 0.1661], ["Cu", "2e", 0.4986, 0.25, 0.6677], ["Cu", "2e", 0.6953, 0.25, 0.9626], ["Cu", "2e", 0.89, 0.25, 0.7637], ["Zn", "2e", 0.3007, 0.25, 0.8671], ["Zn", "2e", 0.6964, 0.25, 0.4664], ["Zn", "2e", 0.908, 0.25, 0.2654]], "relaxed_in": "r²SCAN", "starting_structure": "a calculated one from the Alexandria database"}, "ground_state": {"method": "r²SCAN", "program": "our DFT code", "energy_above_hull_meV_per_atom": 57, "magnetic_order": "antiferromagnetic", "kind_of_order_is_decided_in_this_method": false}, "notes_on_the_results": {"notes": ["Within 1.5 eV of the Fermi level the density of states, per eV and atom and averaged over about 0.1 eV, is highest (0.58) at −0.70 eV. Within 1.5 eV of the Fermi level it is lowest (0.31) at +1.40 eV.", "The rest of the states lies in shells that aren't named, such as most elements' outer s, or in no orbital, as between the atoms. At the Fermi level it is so large that the named shells are a poor description. Most metals' empty p shells aren't projected on, so their neighbours' counts and shares take in part of that weight.", "The remaining notes are on the crystal's structure and ground state.", "The magnetic order is undecided, since the lowest states are too close to rank with confidence."]}, "run_times": {"this_property": ["Our DFT code, r²SCAN single point with density of states (40 atoms, 135 k-points, 640-point k-mesh for the density of states, spin-polarised): 25 min on 16 vCPUs (Intel Xeon)."]}}